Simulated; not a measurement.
{"material": "Sc₃In on β-Ga₂O₃(001)", "family": "contacts to zinc oxide and gallium oxide", "design": {"semiconductor": "beta-Ga2O3", "face": "(001)", "contact": "Sc3In"}, "name": "Sc₃In on β-Ga₂O₃(001)", "semiconductor": "beta-Ga2O3", "semiconductor_face": "(001)", "contact": "Sc3In", "contact_structure": "relaxed from COD 2310365", "contact_space_group": "P6_3/mmc", "spin": "none, so any magnetic order is left out", "terminating_element": null, "segregated_element": null, "method": "Periodic cells of alternating semiconductor and contact, each with two interfaces and its own orientation of the contact, which takes the strain. The learned potential PET-MAD chose each cell's endings and arrangement. The DFT code then relaxed all but the semiconductor's middle in r²SCAN (PAW, 480 eV). A barrier joins r²SCAN's Fermi level to the bulk's HSE06 band edges through the electrostatic potential in that middle. It and the interface energy are means of the cell's two interfaces. The interface energy is against the bulk semiconductor and the strained contact, whose strain energy is the learned potential's, at the chemical potentials given, which are in the middle of any range that is left free, and against the pure element for any added atoms. That with no reservoir has each cell at the potentials that favour it least, of those that the two crystals allow. A relaxation has settled once its forces are under 0.12 eV/Å and the next step promises under 0.03 eV, or once they are under 0.35 eV/Å and two steps have gained under 0.03 eV.", "check_against_measurements": {"summary": "This method failed its comparison with measurements on such contacts. Against published electron barriers of 28 contacts on ZnO and β-Ga₂O₃, it was 0.57 eV off (root mean square), and 0.28 eV too low on average. The difference between two contacts was 0.75 eV off, which is worse than the 0.25 eV of predicting none, as it makes barriers vary with the metal far more than measured ones do. Compounds and interface energies are unchecked. That comparison came before the search was made to favour stoichiometric faces, and a rerun of most of its cases was still worse than predicting none. The calculated gaps of ZnO and β-Ga₂O₃ are only 2.50 and 4.19 eV, against a measured 3.35 (as quoted in Allen's thesis, University of Canterbury, 2008) and 4.88 (as quoted by Mock et al., Physical Review B 96, 245205, 2017), so hole barriers are probably too low. So these values are this method's, and aren't known to be a real contact's.", "properties": {}}, "notes": ["every interface is clean and at 0 K; the search lets the outer 3 to 4 Å of each crystal mix, which for a reactive metal can take up most or all of the contact, as that may be only 11 Å thick", "the search is short and can miss the lowest arrangement, and the barriers have no image lowering or band bending", "the k-mesh is shifted to leave out the zone's centre, so states at a band's very edge aren't sampled; a negative barrier means that the Fermi level lies in the band, and its size is rough", "in choosing the cells, any more or less O than a stoichiometric face has was priced at whichever end of the semiconductor's range of chemical potentials favours it least"], "caution": "Some of these results are doubtful; see the notes after them.", "electron_barrier_eV": -0.03, "hole_barrier_eV": 4.21, "hse06_band_gap_eV": 4.19, "interface_energy_J_per_m2": -4.51, "interface_energy_with_no_reservoir_J_per_m2": -2.56, "values_are": "means over the cells", "cells_without_a_result": 0, "barrier_standard_error_eV": 0.47, "barrier_standard_error_is": "from the difference between a cell's two interfaces", "chemical_potentials_against_the_elements_eV": {"Ga": -2.61, "O": -1.74, "Sc": -0.24, "In": -0.73}, "cells": [{"contact_face": "(20-21)", "contact_strains_percent": [0.7, -2.3], "area_angstrom2": 74.5, "formula": "Ga64In11O106Sc37", "electron_barrier_eV": -0.24, "hole_barrier_eV": 4.43, "interface_energy_J_per_m2": -4.56, "rough_electron_barriers_at_the_semiconductors_upper_and_lower_faces_from_the_field_in_its_middle_eV": [0.0, -0.48], "k_mesh": [4, 2, 1], "largest_force_eV_per_angstrom": 0.081, "relaxation_settled": true, "thickest_mixed_layer_angstrom": 3.2, "contact_atoms": 48, "contact_atoms_over_3.6_angstrom_from_the_semiconductors": 19, "structure_from_the_learned_potential": {"lattice_angstrom": [[-1.519, 6.128, 0.0], [-12.153, 0.0, 0.0], [-3.376, 2.956, 39.226]], "species": ["In", "O", "Sc", "Sc", "Sc", "Sc", "In", "Sc", "Sc", "O", "O", "In", "Sc", "Sc", "Sc", "Sc", "Sc", "O", "O", "O", "O", "O", "O", "O", "Ga", "Ga", "O", "O", "O", "Ga", "Ga", "O", "Ga", "Ga", "Ga", "Ga", "O", "O", "O", "O", "O", "O", "O", "O", "Ga", "Ga", "Ga", "Ga", "O", "O", "O", "O", "Ga", "Ga", "Ga", "Ga", "O", "O", "O", "O", "O", "O", "O", "O", "Ga", "Ga", "Ga", "Ga", "O", "O", "O", "O", "Ga", "Ga", "Ga", "Ga", "O", "O", "O", "O", "O", "O", "O", "O", "Ga", "Ga", "Ga", "Ga", "O", "O", "O", "O", "Ga", "Ga", "Ga", "Ga", "O", "O", "O", "O", "O", "O", "O", "O", "Ga", "Ga", "Ga", "Ga", "O", "O", "O", "O", "Ga", "Ga", "Ga", "Ga", "O", "O", "O", "O", "O", "O", "O", "O", "Ga", "Ga", "Ga", "Ga", "O", "O", "O", "O", "Ga", "Ga", "Ga", "Ga", "O", "O", "O", "O", "O", "O", "O", "O", "Ga", "Ga", "Ga", "Ga", "O", "O", "O", "O", "Ga", "Ga", "Ga", "Ga", "O", "O", "O", "O", "O", "O", "O", "O", "Ga", "Ga", "Ga", "Ga", "Ga", "O", "O", "O", "O", "Ga", "O", "Ga", "Ga", "O", "Sc", "Sc", "O", "Sc", "Sc", "Sc", "O", "O", "Sc", "O", "Sc", "O", "Sc", "In", "O", "In", "Sc", "Sc", "Sc", "In", "Sc", "Sc", "Sc", "In", "In", "Sc", "Sc", "Sc", "Sc", "Sc", "Sc", "In", "In", "Sc", "Sc", "Sc", "Sc", "Sc", "Sc", "In"], "cartesian_positions_angstrom": [[-8.358, 3.57, -15.428], [-3.493, 1.366, -15.456], [-2.29, 3.308, -15.306], [-7.87, 0.453, -15.124], [-1.556, 0.397, -15.136], [-6.183, 5.67, -15.184], [-12.385, 5.563, -14.933], [-5.36, 2.44, -15.118], [-10.544, 2.423, -13.697], [-5.997, 0.782, -13.851], [-8.835, 1.298, -13.226], [-4.361, 4.346, -13.181], [-7.132, 2.062, -12.488], [-10.66, 5.676, -12.22], [-1.711, 5.445, -12.261], [-2.319, 1.832, -12.202], [-7.081, 5.499, -12.274], [-10.579, 3.66, -12.054], [-1.389, 3.546, -11.736], [-7.692, 3.763, -11.648], [-7.305, 0.239, -11.274], [-10.603, 0.01, -10.857], [-1.368, 0.326, -10.86], [-4.504, 0.142, -10.774], [-4.479, 3.524, -10.541], [-10.522, 3.262, -10.266], [-5.987, 2.345, -10.124], [-3.002, 2.281, -10.049], [-9.044, 2.201, -9.941], [-1.411, 3.25, -9.902], [-7.542, 3.286, -9.875], [-11.996, 2.326, -9.741], [-3.024, 0.394, -9.525], [-12.122, 0.459, -9.48], [-9.17, 0.424, -9.364], [-5.978, 0.516, -9.536], [-10.462, 4.684, -9.026], [-4.482, 4.666, -8.957], [-1.478, 4.716, -8.82], [-7.571, 4.753, -8.819], [-7.548, 0.651, -8.235], [-10.618, 0.573, -8.098], [-1.504, 0.622, -8.166], [-4.523, 0.623, -8.15], [-3.056, 4.835, -7.45], [-9.086, 4.841, -7.442], [-6.07, 4.871, -7.409], [-12.194, 4.842, -7.32], [-6.081, 2.93, -7.275], [-9.093, 2.913, -7.238], [-3.004, 2.923, -7.24], [-12.159, 2.941, -7.141], [-10.624, 1.986, -6.792], [-1.519, 1.92, -6.788], [-7.572, 1.943, -6.806], [-4.543, 1.987, -6.834], [-1.559, 5.227, -6.271], [-10.612, 5.172, -6.32], [-7.599, 5.206, -6.284], [-4.553, 5.168, -6.306], [-10.627, 1.475, -5.063], [-7.596, 1.474, -5.071], [-4.559, 1.508, -5.086], [-1.521, 1.465, -5.05], [-1.519, 4.751, -4.484], [-10.634, 4.751, -4.484], [-7.596, 4.751, -4.484], [-4.557, 4.751, -4.484], [-12.153, 3.757, -4.196], [-9.115, 3.757, -4.196], [-6.076, 3.757, -4.196], [-3.038, 3.757, -4.196], [-12.153, 1.848, -3.866], [-9.115, 1.848, -3.866], [-6.076, 1.848, -3.866], [-3.038, 1.848, -3.866], [-1.519, 6.085, -3.178], [-10.634, 6.085, -3.178], [-7.596, 6.085, -3.178], [-4.557, 6.085, -3.178], [-10.634, 2.013, -2.462], [-7.596, 2.013, -2.462], [-4.557, 2.013, -2.462], [-1.519, 2.013, -2.462], [-10.634, 0.123, -1.775], [-7.596, 0.123, -1.775], [-4.557, 0.123, -1.775], [-1.519, 0.123, -1.775], [-12.153, 4.341, -1.445], [-9.115, 4.341, -1.445], [-6.076, 4.341, -1.445], [-3.038, 4.341, -1.445], [-10.634, 3.348, -1.156], [-7.596, 3.348, -1.156], [-4.557, 3.348, -1.156], [-1.519, 3.348, -1.156], [-12.153, 0.476, -0.616], [-9.115, 0.476, -0.616], [-6.076, 0.476, -0.616], [-3.038, 0.476, -0.616], [-10.634, 2.88, 0.616], [-7.596, 2.88, 0.616], [-4.557, 2.88, 0.616], [-1.519, 2.88, 0.616], [-12.153, 0.008, 1.156], [-9.115, 0.008, 1.156], [-6.076, 0.008, 1.156], [-3.038, 0.008, 1.156], [-12.153, 5.143, 1.445], [-9.115, 5.143, 1.445], [-6.076, 5.143, 1.445], [-3.038, 5.143, 1.445], [-12.153, 3.233, 1.775], [-9.115, 3.233, 1.775], [-6.076, 3.233, 1.775], [-3.038, 3.233, 1.775], [-12.153, 1.343, 2.462], [-9.115, 1.343, 2.462], [-6.076, 1.343, 2.462], [-3.038, 1.343, 2.462], [-10.634, 3.399, 3.178], [-7.596, 3.399, 3.178], [-4.557, 3.399, 3.178], [-1.519, 3.399, 3.178], [-10.634, 1.509, 3.866], [-7.596, 1.509, 3.866], [-4.557, 1.509, 3.866], [-1.519, 1.509, 3.866], [-12.153, 5.727, 4.196], [-9.115, 5.727, 4.196], [-6.076, 5.727, 4.196], [-3.038, 5.727, 4.196], [-10.634, 4.734, 4.484], [-7.596, 4.734, 4.484], [-4.557, 4.734, 4.484], [-1.519, 4.734, 4.484], [-12.168, 1.867, 5.052], [-9.105, 1.857, 5.044], [-6.066, 1.879, 5.069], [-3.048, 1.87, 5.057], [-10.642, 4.264, 6.229], [-7.584, 4.361, 6.334], [-4.54, 4.329, 6.303], [-1.525, 4.311, 6.297], [-9.129, 1.318, 6.767], [-12.179, 1.384, 6.794], [-3.063, 1.413, 6.799], [-6.055, 1.404, 6.816], [-10.67, 0.448, 7.195], [-4.559, 0.453, 7.284], [-1.554, 0.465, 7.26], [-7.568, 0.49, 7.278], [-6.039, 4.684, 7.432], [-3.02, 4.681, 7.452], [-9.164, 4.683, 7.429], [-12.132, 4.683, 7.436], [-9.12, 2.656, 8.064], [-12.234, 2.672, 8.167], [-3.131, 2.734, 8.148], [-6.01, 2.78, 8.163], [-10.632, 4.751, 8.652], [-1.494, 4.725, 8.851], [-4.58, 4.898, 8.915], [-7.803, 4.688, 9.008], [-7.588, 2.821, 9.177], [-10.688, 3.026, 9.337], [-1.64, 2.824, 9.358], [-4.516, 3.036, 9.694], [-3.091, 0.146, 10.178], [-1.472, 1.144, 10.237], [-4.613, 1.171, 10.378], [-10.273, 0.122, 10.442], [-7.737, 1.683, 10.574], [-13.522, 5.565, 10.564], [-2.928, 3.319, 10.728], [-8.491, 5.134, 10.753], [-11.0, 4.707, 11.427], [-5.838, 3.466, 11.011], [-9.602, 1.655, 11.433], [-6.1, 1.583, 11.826], [-4.308, 5.716, 12.011], [-1.224, 0.974, 12.418], [-2.791, 4.087, 12.571], [-6.085, 4.827, 12.482], [-11.35, 1.542, 12.675], [-1.483, 2.756, 13.251], [-9.161, 5.208, 13.394], [-7.276, 6.199, 13.523], [-11.748, 3.147, 13.831], [-2.089, 5.668, 13.967], [-10.653, 0.144, 13.966], [-8.335, 2.296, 14.188], [-10.858, 4.855, 14.544], [-5.125, 3.098, 14.546], [-7.356, 6.453, 15.573], [-2.148, 5.702, 15.979], [-10.544, 4.876, 16.523], [-12.887, 2.82, 16.762], [-7.154, 3.222, 16.697], [-3.664, 2.134, 16.855], [-10.16, 1.713, 16.852], [-4.809, 5.074, 16.941], [-8.704, 3.907, 19.039], [-2.496, 4.038, 18.996], [-1.698, 0.93, 19.0], [-7.894, 0.833, 18.854], [-11.625, 3.179, 19.442], [-5.564, 3.107, 19.367], [-6.431, 6.156, 19.072], [-12.417, 6.195, 19.44], [-4.203, 5.146, 21.338], [-10.282, 5.171, 21.481], [-9.512, 2.119, 21.409], [-3.501, 2.027, 21.45], [-7.151, 4.337, 21.672], [-1.251, 4.338, 21.955], [-0.447, 1.233, 22.056], [-6.475, 1.206, 21.697]]}, "structure_relaxed_in_r2scan": {"lattice_angstrom": [[-1.519, 6.128, 0.0], [-12.153, 0.0, 0.0], [-3.424, 2.958, 39.191]], "species": ["In", "O", "Sc", "Sc", "Sc", "Sc", "In", "Sc", "Sc", "O", "O", "In", "Sc", "Sc", "Sc", "Sc", "Sc", "O", "O", "O", "O", "O", "O", "O", "Ga", "Ga", "O", "O", "O", "Ga", "Ga", "O", "Ga", "Ga", "Ga", "Ga", "O", "O", "O", "O", "O", "O", "O", "O", "Ga", "Ga", "Ga", "Ga", "O", "O", "O", "O", "Ga", "Ga", "Ga", "Ga", "O", "O", "O", "O", "O", "O", "O", "O", "Ga", "Ga", "Ga", "Ga", "O", "O", "O", "O", "Ga", "Ga", "Ga", "Ga", "O", "O", "O", "O", "O", "O", "O", "O", "Ga", "Ga", "Ga", "Ga", "O", "O", "O", "O", "Ga", "Ga", "Ga", "Ga", "O", "O", "O", "O", "O", "O", "O", "O", "Ga", "Ga", "Ga", "Ga", "O", "O", "O", "O", "Ga", "Ga", "Ga", "Ga", "O", "O", "O", "O", "O", "O", "O", "O", "Ga", "Ga", "Ga", "Ga", "O", "O", "O", "O", "Ga", "Ga", "Ga", "Ga", "O", "O", "O", "O", "O", "O", "O", "O", "Ga", "Ga", "Ga", "Ga", "O", "O", "O", "O", "Ga", "Ga", "Ga", "Ga", "O", "O", "O", "O", "O", "O", "O", "O", "Ga", "Ga", "Ga", "Ga", "Ga", "O", "O", "O", "O", "Ga", "O", "Ga", "Ga", "O", "Sc", "Sc", "O", "Sc", "Sc", "Sc", "O", "O", "Sc", "O", "Sc", "O", "Sc", "In", "O", "In", "Sc", "Sc", "Sc", "In", "Sc", "Sc", "Sc", "In", "In", "Sc", "Sc", "Sc", "Sc", "Sc", "Sc", "In", "In", "Sc", "Sc", "Sc", "Sc", "Sc", "Sc", "In"], "cartesian_positions_angstrom": [[-8.312, 3.523, -15.474], [-3.489, 1.356, -15.467], [-2.323, 3.307, -15.3], [-7.828, 0.444, -15.12], [-1.548, 0.391, -15.13], [-6.175, 5.69, -15.177], [-12.351, 5.532, -14.961], [-5.346, 2.433, -15.135], [-10.551, 2.454, -13.751], [-6.004, 0.771, -13.86], [-8.845, 1.292, -13.286], [-4.378, 4.323, -13.201], [-7.139, 2.055, -12.543], [-10.692, 5.675, -12.257], [-1.768, 5.462, -12.333], [-2.337, 1.892, -12.254], [-7.081, 5.508, -12.281], [-10.576, 3.656, -12.06], [-1.41, 3.593, -11.714], [-7.671, 3.756, -11.657], [-7.306, 0.245, -11.296], [-10.589, 0.017, -10.823], [-1.38, 0.324, -10.862], [-4.522, 0.131, -10.75], [-4.497, 3.519, -10.53], [-10.536, 3.267, -10.274], [-5.995, 2.341, -10.059], [-3.001, 2.272, -10.038], [-9.061, 2.215, -9.91], [-1.426, 3.256, -9.905], [-7.553, 3.282, -9.893], [-12.011, 2.326, -9.744], [-3.014, 0.39, -9.554], [-12.12, 0.453, -9.516], [-9.185, 0.418, -9.389], [-5.988, 0.509, -9.539], [-10.49, 4.673, -8.993], [-4.497, 4.682, -8.896], [-1.484, 4.711, -8.804], [-7.577, 4.74, -8.812], [-7.565, 0.636, -8.22], [-10.619, 0.576, -8.091], [-1.493, 0.622, -8.157], [-4.529, 0.623, -8.133], [-3.06, 4.846, -7.446], [-9.086, 4.847, -7.443], [-6.055, 4.877, -7.421], [-12.187, 4.846, -7.338], [-6.079, 2.941, -7.202], [-9.093, 2.924, -7.175], [-3.007, 2.93, -7.18], [-12.158, 2.945, -7.099], [-10.624, 1.973, -6.799], [-1.516, 1.917, -6.794], [-7.574, 1.934, -6.808], [-4.546, 1.974, -6.834], [-1.552, 5.223, -6.257], [-10.614, 5.183, -6.3], [-7.591, 5.21, -6.27], [-4.549, 5.197, -6.275], [-10.63, 1.49, -5.038], [-7.594, 1.488, -5.04], [-4.556, 1.519, -5.054], [-1.52, 1.484, -5.027], [-1.519, 4.751, -4.484], [-10.634, 4.751, -4.484], [-7.596, 4.751, -4.484], [-4.557, 4.751, -4.484], [-12.153, 3.757, -4.196], [-9.115, 3.757, -4.196], [-6.076, 3.757, -4.196], [-3.038, 3.757, -4.196], [-12.153, 1.848, -3.866], [-9.115, 1.848, -3.866], [-6.076, 1.848, -3.866], [-3.038, 1.848, -3.866], [-1.519, 6.085, -3.178], [-10.634, 6.085, -3.178], [-7.596, 6.085, -3.178], [-4.557, 6.085, -3.178], [-10.634, 2.013, -2.462], [-7.596, 2.013, -2.462], [-4.557, 2.013, -2.462], [-1.519, 2.013, -2.462], [-10.634, 0.123, -1.775], [-7.596, 0.123, -1.775], [-4.557, 0.123, -1.775], [-1.519, 0.123, -1.775], [-12.153, 4.341, -1.445], [-9.115, 4.341, -1.445], [-6.076, 4.341, -1.445], [-3.038, 4.341, -1.445], [-10.634, 3.348, -1.156], [-7.596, 3.348, -1.156], [-4.557, 3.348, -1.156], [-1.519, 3.348, -1.156], [-12.153, 0.476, -0.616], [-9.115, 0.476, -0.616], [-6.076, 0.476, -0.616], [-3.038, 0.476, -0.616], [-10.634, 2.88, 0.616], [-7.596, 2.88, 0.616], [-4.557, 2.88, 0.616], [-1.519, 2.88, 0.616], [-12.153, 0.008, 1.156], [-9.115, 0.008, 1.156], [-6.076, 0.008, 1.156], [-3.038, 0.008, 1.156], [-12.153, 5.143, 1.445], [-9.115, 5.143, 1.445], [-6.076, 5.143, 1.445], [-3.038, 5.143, 1.445], [-12.153, 3.233, 1.775], [-9.115, 3.233, 1.775], [-6.076, 3.233, 1.775], [-3.038, 3.233, 1.775], [-12.153, 1.343, 2.462], [-9.115, 1.343, 2.462], [-6.076, 1.343, 2.462], [-3.038, 1.343, 2.462], [-10.634, 3.399, 3.178], [-7.596, 3.399, 3.178], [-4.557, 3.399, 3.178], [-1.519, 3.399, 3.178], [-10.634, 1.509, 3.866], [-7.596, 1.509, 3.866], [-4.557, 1.509, 3.866], [-1.519, 1.509, 3.866], [-12.153, 5.727, 4.196], [-9.115, 5.727, 4.196], [-6.076, 5.727, 4.196], [-3.038, 5.727, 4.196], [-10.634, 4.734, 4.484], [-7.596, 4.734, 4.484], [-4.557, 4.734, 4.484], [-1.519, 4.734, 4.484], [-12.169, 1.85, 5.024], [-9.108, 1.838, 5.028], [-6.066, 1.865, 5.044], [-3.047, 1.861, 5.034], [-10.646, 4.222, 6.206], [-7.574, 4.331, 6.295], [-4.553, 4.328, 6.288], [-1.533, 4.304, 6.271], [-9.116, 1.352, 6.8], [-12.177, 1.399, 6.796], [-3.064, 1.414, 6.8], [-6.075, 1.413, 6.823], [-10.665, 0.443, 7.124], [-4.568, 0.448, 7.216], [-1.552, 0.452, 7.185], [-7.572, 0.435, 7.16], [-6.061, 4.679, 7.449], [-3.03, 4.673, 7.451], [-9.151, 4.636, 7.428], [-12.142, 4.677, 7.437], [-9.056, 2.676, 8.082], [-12.252, 2.691, 8.134], [-3.12, 2.73, 8.13], [-6.021, 2.774, 8.139], [-10.64, 4.758, 8.623], [-1.534, 4.75, 8.812], [-4.581, 4.898, 8.887], [-7.77, 4.734, 8.952], [-7.512, 2.882, 9.319], [-10.692, 3.031, 9.362], [-1.63, 2.848, 9.389], [-4.514, 3.008, 9.668], [-3.089, 0.128, 10.185], [-1.486, 1.137, 10.211], [-4.6, 1.167, 10.33], [-10.348, 0.151, 10.4], [-7.723, 1.498, 10.49], [-13.6, 5.636, 10.53], [-2.954, 3.323, 10.718], [-8.55, 5.178, 10.713], [-11.06, 4.766, 11.407], [-5.979, 3.414, 10.843], [-9.579, 1.659, 11.401], [-6.093, 1.496, 11.801], [-4.358, 5.67, 11.992], [-1.255, 0.961, 12.46], [-2.768, 4.118, 12.561], [-6.136, 4.744, 12.45], [-11.366, 1.552, 12.621], [-1.498, 2.754, 13.235], [-9.16, 5.222, 13.412], [-7.252, 6.175, 13.466], [-11.759, 3.152, 13.789], [-2.075, 5.697, 13.929], [-10.633, 0.158, 13.893], [-8.258, 2.355, 14.089], [-10.829, 4.866, 14.519], [-5.048, 3.034, 14.477], [-7.274, 6.371, 15.527], [-2.042, 5.763, 15.984], [-10.63, 4.941, 16.525], [-12.916, 2.847, 16.691], [-7.084, 3.174, 16.641], [-3.653, 2.095, 16.835], [-10.175, 1.74, 16.79], [-4.726, 5.058, 16.934], [-8.668, 3.894, 18.973], [-2.496, 4.069, 18.949], [-1.668, 0.97, 19.002], [-7.872, 0.829, 18.799], [-11.592, 3.183, 19.351], [-5.51, 3.085, 19.31], [-6.393, 6.129, 19.076], [-12.39, 6.187, 19.343], [-4.188, 5.147, 21.314], [-10.239, 5.173, 21.39], [-9.546, 2.112, 21.376], [-3.506, 2.034, 21.405], [-7.124, 4.318, 21.64], [-1.206, 4.299, 21.815], [-0.452, 1.207, 22.037], [-6.463, 1.206, 21.692]]}}, {"contact_face": "(20-21)", "contact_strains_percent": [0.7, -2.3], "area_angstrom2": 74.5, "formula": "Ga64In12O106Sc38", "electron_barrier_eV": 0.19, "hole_barrier_eV": 4.0, "interface_energy_J_per_m2": -4.46, "rough_electron_barriers_at_the_semiconductors_upper_and_lower_faces_from_the_field_in_its_middle_eV": [-0.72, 1.1], "k_mesh": [4, 2, 1], "largest_force_eV_per_angstrom": 0.079, "relaxation_settled": true, "thickest_mixed_layer_angstrom": 3.6, "contact_atoms": 50, "contact_atoms_over_3.6_angstrom_from_the_semiconductors": 26, "structure_from_the_learned_potential": {"lattice_angstrom": [[-1.519, 6.128, 0.0], [-12.153, 0.0, 0.0], [-3.942, -3.092, 39.857]], "species": ["Sc", "In", "Sc", "Sc", "In", "Sc", "Sc", "Sc", "In", "In", "O", "O", "Sc", "Sc", "Sc", "Sc", "O", "O", "Sc", "Sc", "O", "O", "Sc", "Ga", "O", "O", "O", "Ga", "Ga", "O", "Ga", "Sc", "O", "O", "Ga", "Ga", "Ga", "Ga", "O", "O", "O", "O", "O", "O", "O", "O", "Ga", "Ga", "Ga", "Ga", "O", "O", "O", "O", "Ga", "Ga", "Ga", "Ga", "O", "O", "O", "O", "O", "O", "O", "O", "Ga", "Ga", "Ga", "Ga", "O", "O", "O", "O", "Ga", "Ga", "Ga", "Ga", "O", "O", "O", "O", "O", "O", "O", "O", "Ga", "Ga", "Ga", "Ga", "O", "O", "O", "O", "Ga", "Ga", "Ga", "Ga", "O", "O", "O", "O", "O", "O", "O", "O", "Ga", "Ga", "Ga", "Ga", "O", "O", "O", "O", "Ga", "Ga", "Ga", "Ga", "O", "O", "O", "O", "O", "O", "O", "O", "Ga", "Ga", "Ga", "Ga", "O", "O", "O", "O", "Ga", "Ga", "Ga", "Ga", "O", "O", "O", "O", "O", "O", "O", "O", "Ga", "Ga", "Ga", "Ga", "O", "O", "O", "O", "Ga", "Ga", "Ga", "Ga", "O", "O", "O", "O", "O", "O", "O", "O", "Ga", "Ga", "Ga", "Ga", "Ga", "O", "O", "O", "Ga", "Ga", "Ga", "O", "O", "O", "O", "O", "O", "O", "O", "O", "Sc", "Sc", "Sc", "Sc", "Sc", "Sc", "O", "O", "In", "In", "Sc", "Sc", "In", "Sc", "Sc", "In", "Sc", "Sc", "In", "Sc", "Sc", "Sc", "Sc", "Sc", "Sc", "In", "In", "Sc", "Sc", "Sc", "Sc", "Sc", "Sc", "In"], "cartesian_positions_angstrom": [[-8.295, 5.532, -17.061], [-1.138, 2.513, -16.579], [-4.198, 2.282, -16.675], [-7.398, 2.43, -16.714], [-9.682, 0.351, -16.536], [-5.382, 5.044, -16.221], [-10.471, 3.501, -16.049], [-2.048, 5.369, -15.857], [-5.626, 0.832, -14.638], [-2.699, 0.923, -14.351], [-10.4, 3.39, -14.018], [-2.006, 4.587, -13.842], [-3.837, 3.611, -13.792], [-10.179, 1.313, -13.741], [-12.513, 3.384, -13.441], [-9.353, 4.947, -12.77], [-8.477, 0.766, -13.041], [-11.984, 1.514, -12.907], [-6.31, 5.4, -12.187], [-2.237, 5.999, -12.293], [-7.642, 3.729, -12.061], [-4.623, 4.117, -12.021], [-6.974, 1.744, -12.26], [-11.85, 5.336, -11.468], [-8.25, 6.06, -11.358], [-4.311, 0.364, -10.654], [-9.141, 2.264, -10.14], [-7.72, 3.394, -10.112], [-10.622, 3.432, -10.276], [-6.22, 2.284, -10.242], [-1.267, 3.525, -10.292], [-4.408, 3.239, -10.167], [-2.693, 2.364, -10.083], [-12.022, 2.313, -9.855], [-2.525, 0.384, -9.958], [-9.238, 0.377, -9.44], [-12.165, 0.446, -9.393], [-5.946, 0.446, -9.496], [-4.501, 4.726, -8.875], [-10.555, 4.596, -8.743], [-7.585, 4.701, -8.9], [-1.456, 4.648, -8.75], [-7.6, 0.629, -8.31], [-10.629, 0.59, -8.103], [-1.469, 0.611, -8.069], [-4.702, 0.651, -8.053], [-6.031, 4.93, -7.434], [-3.029, 4.861, -7.41], [-9.123, 4.808, -7.401], [-12.155, 4.782, -7.369], [-6.087, 2.966, -7.281], [-9.092, 2.878, -7.221], [-3.062, 2.938, -7.172], [-12.144, 2.901, -7.084], [-7.565, 1.928, -6.858], [-10.622, 1.94, -6.782], [-1.547, 1.961, -6.796], [-4.584, 1.983, -6.783], [-1.51, 5.214, -6.251], [-10.621, 5.227, -6.263], [-7.613, 5.173, -6.294], [-4.554, 5.208, -6.266], [-10.623, 1.468, -5.03], [-7.579, 1.491, -5.082], [-4.572, 1.5, -5.036], [-1.529, 1.484, -5.035], [-1.519, 4.751, -4.484], [-10.634, 4.751, -4.484], [-7.596, 4.751, -4.484], [-4.557, 4.751, -4.484], [-12.153, 3.757, -4.196], [-9.115, 3.757, -4.196], [-6.076, 3.757, -4.196], [-3.038, 3.757, -4.196], [-12.153, 1.848, -3.866], [-9.115, 1.848, -3.866], [-6.076, 1.848, -3.866], [-3.038, 1.848, -3.866], [-1.519, 6.085, -3.178], [-10.634, 6.085, -3.178], [-7.596, 6.085, -3.178], [-4.557, 6.085, -3.178], [-10.634, 2.013, -2.462], [-7.596, 2.013, -2.462], [-4.557, 2.013, -2.462], [-1.519, 2.013, -2.462], [-10.634, 0.123, -1.775], [-7.596, 0.123, -1.775], [-4.557, 0.123, -1.775], [-1.519, 0.123, -1.775], [-12.153, 4.341, -1.445], [-9.115, 4.341, -1.445], [-6.076, 4.341, -1.445], [-3.038, 4.341, -1.445], [-10.634, 3.348, -1.156], [-7.596, 3.348, -1.156], [-4.557, 3.348, -1.156], [-1.519, 3.348, -1.156], [-12.153, 0.476, -0.616], [-9.115, 0.476, -0.616], [-6.076, 0.476, -0.616], [-3.038, 0.476, -0.616], [-10.634, 2.88, 0.616], [-7.596, 2.88, 0.616], [-4.557, 2.88, 0.616], [-1.519, 2.88, 0.616], [-12.153, 0.008, 1.156], [-9.115, 0.008, 1.156], [-6.076, 0.008, 1.156], [-3.038, 0.008, 1.156], [-12.153, 5.143, 1.445], [-9.115, 5.143, 1.445], [-6.076, 5.143, 1.445], [-3.038, 5.143, 1.445], [-12.153, 3.233, 1.775], [-9.115, 3.233, 1.775], [-6.076, 3.233, 1.775], [-3.038, 3.233, 1.775], [-12.153, 1.343, 2.462], [-9.115, 1.343, 2.462], [-6.076, 1.343, 2.462], [-3.038, 1.343, 2.462], [-10.634, 3.399, 3.178], [-7.596, 3.399, 3.178], [-4.557, 3.399, 3.178], [-1.519, 3.399, 3.178], [-10.634, 1.509, 3.866], [-7.596, 1.509, 3.866], [-4.557, 1.509, 3.866], [-1.519, 1.509, 3.866], [-12.153, 5.727, 4.196], [-9.115, 5.727, 4.196], [-6.076, 5.727, 4.196], [-3.038, 5.727, 4.196], [-10.634, 4.734, 4.484], [-7.596, 4.734, 4.484], [-4.557, 4.734, 4.484], [-1.519, 4.734, 4.484], [-12.146, 1.863, 5.065], [-9.11, 1.876, 5.064], [-6.081, 1.844, 5.078], [-3.043, 1.871, 5.071], [-10.63, 4.254, 6.263], [-7.581, 4.298, 6.293], [-4.563, 4.296, 6.289], [-1.538, 4.279, 6.289], [-9.108, 1.411, 6.804], [-12.143, 1.396, 6.814], [-6.082, 1.41, 6.835], [-3.043, 1.435, 6.83], [-1.525, 0.436, 7.175], [-10.613, 0.419, 7.235], [-7.608, 0.418, 7.256], [-4.558, 0.456, 7.286], [-9.106, 4.605, 7.371], [-12.165, 4.599, 7.37], [-3.051, 4.661, 7.411], [-6.067, 4.649, 7.422], [-12.159, 2.728, 8.152], [-6.083, 2.75, 8.163], [-9.094, 2.723, 8.176], [-3.059, 2.781, 8.186], [-10.623, 4.699, 8.756], [-4.587, 4.84, 8.845], [-7.628, 4.85, 8.893], [-1.452, 4.862, 8.88], [-7.584, 2.973, 9.52], [-1.521, 2.985, 9.555], [-10.654, 2.927, 9.564], [-4.524, 2.987, 9.574], [-10.63, 6.094, 9.837], [-1.603, 1.064, 9.878], [-10.579, 1.052, 10.046], [-7.634, 1.074, 10.115], [-0.042, 0.092, 10.132], [-4.587, 6.143, 10.134], [-7.636, 6.124, 10.212], [-4.589, 1.092, 10.288], [-6.07, 3.273, 10.682], [-2.971, 3.488, 10.748], [-12.182, 3.096, 10.79], [-9.076, 3.239, 10.838], [-10.607, 5.638, 11.636], [-7.494, 5.462, 11.985], [-4.725, 5.586, 11.937], [-0.251, 0.063, 11.999], [-9.062, 1.51, 12.079], [-2.976, 4.501, 12.479], [-6.053, 3.969, 12.488], [-12.312, 2.128, 12.556], [-9.328, 4.522, 12.625], [-4.646, 0.948, 12.738], [-10.458, 2.65, 13.032], [-4.315, 2.953, 13.102], [-12.371, 5.18, 13.766], [-7.265, 1.798, 14.178], [-10.266, 2.605, 15.149], [-4.372, 2.973, 15.21], [-4.888, 6.056, 15.354], [-10.327, 5.783, 15.722], [-1.281, 3.58, 15.855], [-0.402, 0.637, 15.881], [-7.345, 3.913, 16.115], [-5.992, 0.801, 16.571], [-8.663, 1.636, 18.12], [-2.879, 1.721, 17.954], [-3.558, 4.778, 17.886], [-9.281, 4.695, 18.375], [-5.893, 2.742, 18.844], [-11.711, 2.482, 18.263], [-12.485, 5.586, 18.234], [-6.475, 5.637, 19.005], [-0.983, 0.559, 20.408], [-6.964, 0.627, 20.916], [-7.834, 3.565, 21.273], [-1.733, 3.666, 20.417], [-10.104, 1.199, 20.795], [-3.912, 1.466, 21.162], [-4.704, 4.505, 21.149], [-10.939, 4.298, 20.752]]}, "structure_relaxed_in_r2scan": {"lattice_angstrom": [[-1.519, 6.128, 0.0], [-12.153, 0.0, 0.0], [-3.866, -3.502, 39.829]], "species": ["Sc", "In", "Sc", "Sc", "In", "Sc", "Sc", "Sc", "In", "In", "O", "O", "Sc", "Sc", "Sc", "Sc", "O", "O", "Sc", "Sc", "O", "O", "Sc", "Ga", "O", "O", "O", "Ga", "Ga", "O", "Ga", "Sc", "O", "O", "Ga", "Ga", "Ga", "Ga", "O", "O", "O", "O", "O", "O", "O", "O", "Ga", "Ga", "Ga", "Ga", "O", "O", "O", "O", "Ga", "Ga", "Ga", "Ga", "O", "O", "O", "O", "O", "O", "O", "O", "Ga", "Ga", "Ga", "Ga", "O", "O", "O", "O", "Ga", "Ga", "Ga", "Ga", "O", "O", "O", "O", "O", "O", "O", "O", "Ga", "Ga", "Ga", "Ga", "O", "O", "O", "O", "Ga", "Ga", "Ga", "Ga", "O", "O", "O", "O", "O", "O", "O", "O", "Ga", "Ga", "Ga", "Ga", "O", "O", "O", "O", "Ga", "Ga", "Ga", "Ga", "O", "O", "O", "O", "O", "O", "O", "O", "Ga", "Ga", "Ga", "Ga", "O", "O", "O", "O", "Ga", "Ga", "Ga", "Ga", "O", "O", "O", "O", "O", "O", "O", "O", "Ga", "Ga", "Ga", "Ga", "O", "O", "O", "O", "Ga", "Ga", "Ga", "Ga", "O", "O", "O", "O", "O", "O", "O", "O", "Ga", "Ga", "Ga", "Ga", "Ga", "O", "O", "O", "Ga", "Ga", "Ga", "O", "O", "O", "O", "O", "O", "O", "O", "O", "Sc", "Sc", "Sc", "Sc", "Sc", "Sc", "O", "O", "In", "In", "Sc", "Sc", "In", "Sc", "Sc", "In", "Sc", "Sc", "In", "Sc", "Sc", "Sc", "Sc", "Sc", "Sc", "In", "In", "Sc", "Sc", "Sc", "Sc", "Sc", "Sc", "In"], "cartesian_positions_angstrom": [[-8.28, 5.73, -17.209], [-1.147, 2.67, -16.512], [-4.137, 2.092, -16.617], [-7.406, 2.675, -16.804], [-9.635, 0.624, -16.485], [-5.28, 5.071, -16.285], [-10.487, 3.768, -15.962], [-1.916, 5.654, -15.835], [-5.716, 0.709, -14.72], [-2.82, 0.899, -14.115], [-10.385, 3.705, -13.953], [-1.889, 4.837, -13.893], [-3.692, 3.757, -13.769], [-10.022, 1.655, -13.628], [-12.456, 3.605, -13.289], [-9.443, 5.289, -12.626], [-8.243, 1.125, -13.138], [-11.901, 1.706, -12.922], [-6.37, 5.322, -12.269], [-2.114, 6.181, -12.284], [-7.798, 3.82, -11.939], [-5.114, 3.634, -12.338], [-6.668, 2.033, -12.291], [-11.808, 5.59, -11.346], [-8.167, 6.311, -11.351], [-4.288, -0.116, -10.558], [-9.258, 2.387, -9.998], [-7.765, 3.4, -10.061], [-10.774, 3.502, -10.244], [-6.171, 2.392, -10.152], [-1.531, 3.521, -10.384], [-4.438, 3.514, -10.303], [-2.978, 2.275, -9.985], [-12.22, 2.382, -9.927], [-2.566, 0.395, -9.93], [-9.186, 0.496, -9.421], [-12.143, 0.457, -9.47], [-5.901, 0.472, -9.517], [-4.506, 4.665, -8.709], [-10.622, 4.625, -8.677], [-7.657, 4.733, -8.846], [-1.516, 4.621, -8.757], [-7.605, 0.682, -8.271], [-10.644, 0.628, -8.113], [-1.463, 0.612, -8.103], [-4.709, 0.65, -8.035], [-6.024, 4.941, -7.41], [-3.022, 4.848, -7.42], [-9.136, 4.834, -7.406], [-12.167, 4.795, -7.413], [-6.096, 2.99, -7.154], [-9.103, 2.907, -7.114], [-3.04, 2.935, -7.053], [-12.153, 2.915, -7.032], [-7.572, 1.946, -6.83], [-10.634, 1.946, -6.783], [-1.535, 1.93, -6.805], [-4.58, 1.995, -6.795], [-1.503, 5.23, -6.24], [-10.632, 5.258, -6.235], [-7.621, 5.199, -6.265], [-4.542, 5.264, -6.223], [-10.626, 1.49, -5.007], [-7.587, 1.498, -5.041], [-4.571, 1.509, -5.015], [-1.521, 1.491, -5.009], [-1.519, 4.751, -4.484], [-10.634, 4.751, -4.484], [-7.596, 4.751, -4.484], [-4.557, 4.751, -4.484], [-12.153, 3.757, -4.196], [-9.115, 3.757, -4.196], [-6.076, 3.757, -4.196], [-3.038, 3.757, -4.196], [-12.153, 1.848, -3.866], [-9.115, 1.848, -3.866], [-6.076, 1.848, -3.866], [-3.038, 1.848, -3.866], [-1.519, 6.085, -3.178], [-10.634, 6.085, -3.178], [-7.596, 6.085, -3.178], [-4.557, 6.085, -3.178], [-10.634, 2.013, -2.462], [-7.596, 2.013, -2.462], [-4.557, 2.013, -2.462], [-1.519, 2.013, -2.462], [-10.634, 0.123, -1.775], [-7.596, 0.123, -1.775], [-4.557, 0.123, -1.775], [-1.519, 0.123, -1.775], [-12.153, 4.341, -1.445], [-9.115, 4.341, -1.445], [-6.076, 4.341, -1.445], [-3.038, 4.341, -1.445], [-10.634, 3.348, -1.156], [-7.596, 3.348, -1.156], [-4.557, 3.348, -1.156], [-1.519, 3.348, -1.156], [-12.153, 0.476, -0.616], [-9.115, 0.476, -0.616], [-6.076, 0.476, -0.616], [-3.038, 0.476, -0.616], [-10.634, 2.88, 0.616], [-7.596, 2.88, 0.616], [-4.557, 2.88, 0.616], [-1.519, 2.88, 0.616], [-12.153, 0.008, 1.156], [-9.115, 0.008, 1.156], [-6.076, 0.008, 1.156], [-3.038, 0.008, 1.156], [-12.153, 5.143, 1.445], [-9.115, 5.143, 1.445], [-6.076, 5.143, 1.445], [-3.038, 5.143, 1.445], [-12.153, 3.233, 1.775], [-9.115, 3.233, 1.775], [-6.076, 3.233, 1.775], [-3.038, 3.233, 1.775], [-12.153, 1.343, 2.462], [-9.115, 1.343, 2.462], [-6.076, 1.343, 2.462], [-3.038, 1.343, 2.462], [-10.634, 3.399, 3.178], [-7.596, 3.399, 3.178], [-4.557, 3.399, 3.178], [-1.519, 3.399, 3.178], [-10.634, 1.509, 3.866], [-7.596, 1.509, 3.866], [-4.557, 1.509, 3.866], [-1.519, 1.509, 3.866], [-12.153, 5.727, 4.196], [-9.115, 5.727, 4.196], [-6.076, 5.727, 4.196], [-3.038, 5.727, 4.196], [-10.634, 4.734, 4.484], [-7.596, 4.734, 4.484], [-4.557, 4.734, 4.484], [-1.519, 4.734, 4.484], [-12.146, 1.855, 5.042], [-9.111, 1.86, 5.038], [-6.08, 1.839, 5.048], [-3.043, 1.858, 5.046], [-10.633, 4.241, 6.243], [-7.582, 4.281, 6.265], [-4.562, 4.275, 6.258], [-1.536, 4.263, 6.265], [-9.11, 1.399, 6.802], [-12.145, 1.393, 6.816], [-6.084, 1.394, 6.826], [-3.039, 1.42, 6.826], [-1.52, 0.408, 7.091], [-10.619, 0.398, 7.155], [-7.606, 0.39, 7.166], [-4.555, 0.432, 7.209], [-9.104, 4.578, 7.381], [-12.166, 4.578, 7.383], [-3.05, 4.635, 7.414], [-6.066, 4.619, 7.418], [-12.162, 2.725, 8.13], [-6.083, 2.741, 8.116], [-9.083, 2.716, 8.136], [-3.066, 2.763, 8.147], [-10.63, 4.69, 8.748], [-4.576, 4.822, 8.798], [-7.624, 4.826, 8.857], [-1.466, 4.843, 8.857], [-7.582, 2.943, 9.533], [-1.518, 2.964, 9.581], [-10.649, 2.917, 9.621], [-4.516, 2.964, 9.583], [-10.616, 6.079, 9.861], [-1.605, 1.04, 9.786], [-10.584, 1.018, 9.976], [-7.601, 1.034, 9.993], [-0.045, 0.094, 10.12], [-4.58, 6.126, 10.106], [-7.625, 6.095, 10.213], [-4.586, 1.066, 10.216], [-6.062, 3.271, 10.64], [-2.984, 3.462, 10.714], [-12.182, 3.041, 10.797], [-9.082, 3.182, 10.798], [-10.543, 5.63, 11.626], [-7.482, 5.416, 11.952], [-4.722, 5.551, 11.862], [-0.292, 0.044, 11.95], [-9.083, 1.488, 12.156], [-2.993, 4.508, 12.491], [-6.047, 3.921, 12.498], [-12.308, 2.1, 12.656], [-9.307, 4.531, 12.707], [-4.622, 0.898, 12.739], [-10.437, 2.696, 13.053], [-4.309, 2.911, 13.054], [-12.313, 5.213, 13.85], [-7.221, 1.789, 14.165], [-10.254, 2.667, 15.165], [-4.288, 2.911, 15.16], [-4.83, 5.957, 15.23], [-10.31, 5.805, 15.747], [-1.268, 3.456, 15.804], [-0.35, 0.556, 15.846], [-7.221, 3.765, 16.268], [-5.906, 0.68, 16.496], [-8.588, 1.614, 18.116], [-2.812, 1.585, 17.881], [-3.569, 4.6, 17.812], [-9.24, 4.727, 18.388], [-5.778, 2.462, 18.903], [-11.595, 2.422, 18.232], [-12.471, 5.495, 18.163], [-6.412, 5.472, 19.024], [-0.912, 0.402, 20.322], [-6.914, 0.445, 21.178], [-7.762, 3.423, 21.061], [-1.644, 3.523, 20.318], [-10.004, 1.116, 20.711], [-3.806, 1.323, 21.228], [-4.619, 4.35, 21.156], [-10.916, 4.223, 20.697]]}}], "notes_on_the_results": {"notes": ["in cells 1 and 2 one or more of the contact's atoms have at least four O neighbours, as in their oxide, which the mixed layer's thickness can miss; the barrier is that of this reacted interface", "in cells 1 and 2 the two interfaces together hold much more O than the semiconductor's formula gives, as the search could add and remove atoms; a real contact with less O to draw on could have another barrier", "at electron barriers under 0.31 eV the Fermi level is inside r²SCAN's own conduction band, whose electrons may hold the barrier up", "in all of its cells the two crystals have mixed, so the interface isn't abrupt: the barrier there is that of the mixed layer found, and not of the contact's own crystal and face, and the interface energy includes the heat of that reaction, as far as this thin cell and short search let it go", "the search could add or remove atoms at the chemical potentials given, as if from a reservoir, and the interface energy includes what that gained; had the two crystals been their only source, with pure elements left over, the same cells would give −2.56 J/m², or less if those elements reacted in turn", "the valence edge is the highest level on the k-mesh, without spin–orbit coupling, so the gap and the hole barrier may be a little over this method's converged values"]}, "run_times": ["structure search with the learned potential PET-MAD, 3 runs (213 to 220 atoms): 1,031 to 1,063 s each on 16 vCPUs (AMD EPYC).", "r²SCAN relaxation, 2 runs (218 to 220 atoms): 504 to 963 s each on 16 vCPUs (Intel Xeon).", "r²SCAN single point (218 atoms): 943 s on 16 vCPUs (Intel Xeon).", "r²SCAN single point (220 atoms): 443 s on 16 vCPUs (Intel Xeon)."]}